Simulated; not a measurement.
{"what": "The passage of one Hf atom through graphene with a divacancy whose 4 rim atoms are replaced by N.", "series": ["Metals through graphene with a divacancy whose 4 rim atoms are replaced by N (the metal changes)", "Hf through openings in graphene (the opening changes)"], "method": "Plane-wave PAW DFT in our DFT code, with a smooth cutoff about 510 eV, Gaussian smearing of 0.05 eV, a dipole correction and a search for lower electronic states at each minimum and top. Structures, and every value that names no other method, are from r²SCAN+rVV10 on a shifted 2×2 k-mesh, at its own lattice constant. The values of HSE06+rVV10, rev-vdW-DF2, RPBE are single points at those structures, and not their own minima or saddles. HSE06's rVV10 has our DFT code's own fitted damping. RPBE has no dispersion. Each value under energies includes the change that r²SCAN+rVV10 gave on a shifted 4×4 k-mesh. The periodic cell is neutral, with one guest, and the sheet free-standing, with no substrate, metal film or field. Energies are static, with no zero-point or thermal terms, and with collinear spin and no spin–orbit coupling.", "search": "The learned potential PET-MAD-S 1.6 proposed the structures: it dropped the atom on up to ten spots of each face (or of one, where they're alike) and put it at 16 random places in the sheet, all within 2.5 Å of the defect's middle, and relaxed 1 way through, of which 1 had its minima relaxed in DFT. The minima and tops given here were then relaxed in r²SCAN+rVV10, with every atom free and the cell fixed, the tops by a climbing elastic band. The atom was also dropped into the widest channel in r²SCAN+rVV10 itself. The path is the lowest over all those hops, which may be joined through copies by symmetry. Hops that looked far lower than the highest weren't climbed. No path was tried on which the atom stays behind in place of one of the sheet's, so a lower route may exist.", "lab_check": "The barriers are unchecked, as we found no measured one for a metal's passage through a known opening. Against related measurements, mostly on supported sheets or bulk crystals, r²SCAN+rVV10 missed two of our marks. Taking a top under the free atom's energy plus 0.3 eV as passable, it gave 4 of 5 reported outcomes (3 of them inferred with DFT's help), but not the only one that was blocked, Au at bilayer silica. For K on graphene it gave a binding 46% (0.46 eV) stronger, and a height just over 7% lower, than those on graphite, against marks of 25% and 7%. It met our marks on 6 bond lengths in graphene's holes (1.2% off on average; 4 are EXAFS fits of N-doped carbon powders) and on adatoms' sites and magnetism (5 of 6 right, but not Co's site).", "known_errors": "The search can miss a lower path or minimum. A second one, with other random starts and twice the effort, moved 5 of 58 random cases' barriers by over 0.1 eV: one down by 0.4 eV (53%), and four up by 8 to 14%. Another learned potential led DFT to a barrier over 0.1 eV lower in 2 of 27 (by 4 to 5%), and to such a deeper minimum in 1 of 28 (by 7% of its binding). Cells about twice as large moved 10 barriers by 0.05 eV on average (1.5% of their mean, but 45% of the smallest), and their binding energies by up to 7%, though the cases that depend most on the k-mesh weren't among them. In 4 cases VASP, on the same structures, differed by up to 0.02 eV in the barrier (at most 8%) and up to 0.13 eV in the binding energy (29% of that one).", "definitions": "A minimum counts if the guest has pulled none of the sheet's atoms from its place and lies within 3.3 Å of the defect's axis, or else only where no other was found. A landing is the lowest such one that an atom dropped from that side relaxed into, which can lie within the sheet, or at which the proposed paths stopped at over 0.5 Å from the middle on that side, if the way from there has the same top. A barrier is the path's top over that landing, so it leaves out the energy to get away again afterwards. The binding energy is the free atom's and the empty sheet's, less that of the deepest minimum that counts, which needn't lie on the path. A height is over the sheet's middle plane, as that lies about the atom. The solid metal is hcp Hf.", "empty_sheet": {"cell": "C66N4", "unstrained_lattice_constant_A": 2.455, "faces_are_alike": true, "widest_straight_channel_radius_to_the_nuclei_A": 1.92, "buckling_A": 0.3, "cell_moment_muB": {"r²SCAN+rVV10": 0.0, "HSE06+rVV10": 0.0, "rev-vdW-DF2": 0.0, "RPBE": 0.0}, "work_function_of_the_upper_face_eV": 4.51, "about": "This is the lowest form that was found from starts near the plain cut. One whose atoms have hopped to other sites could be lower.", "largest_move_as_the_opening_relaxed_A": 0.17}, "free_atom_moment_muB": {"r²SCAN+rVV10": 2.0, "HSE06+rVV10": 2.0, "rev-vdW-DF2": 2.0, "RPBE": 2.0}, "outcome": "In r²SCAN+rVV10 the opening holds the atom 7.9 eV more tightly than the perfect sheet does, so getting away costs more than passing.", "energies": {"barrier_from_above_eV": {"r²SCAN+rVV10": 1.35, "HSE06+rVV10": 1.37, "rev-vdW-DF2": 1.37, "RPBE": 1.43}, "binding_energy_eV": {"r²SCAN+rVV10": 9.51, "HSE06+rVV10": 9.36, "rev-vdW-DF2": 9.05, "RPBE": 7.99}, "top_over_the_free_atom_eV": {"r²SCAN+rVV10": -8.16, "HSE06+rVV10": -7.99, "rev-vdW-DF2": -7.68, "RPBE": -6.56}, "deepest_minimum_over_the_solid_metal_eV": {"r²SCAN+rVV10": -2.83}, "top_over_the_solid_metal_eV": {"r²SCAN+rVV10": -1.47}, "deepest_minimum_over_an_adatom_on_the_perfect_sheet_eV": {"r²SCAN+rVV10": -7.88, "HSE06+rVV10": -7.74, "rev-vdW-DF2": -7.43, "RPBE": -7.1}, "top_over_an_adatom_on_the_perfect_sheet_eV": {"r²SCAN+rVV10": -6.52, "HSE06+rVV10": -6.37, "rev-vdW-DF2": -6.07, "RPBE": -5.67}}, "agreement": {"barrier_from_above": "The 4 functionals span 0.08 eV (6% of r²SCAN+rVV10's value), and agree on the sign.", "binding_energy": "The 4 functionals span 1.52 eV (16% of r²SCAN+rVV10's value), and agree on the sign.", "top_over_the_free_atom": "The 4 functionals span 1.60 eV (20% of r²SCAN+rVV10's value), and agree on the sign."}, "rates": {"about": "log₁₀ of the passages a second of an atom at the upper landing, by Arrhenius's law with an assumed, and not calculated, attempt frequency of 10¹³ per second. It leaves out getting away on the far side, and the atom's leaving by easier ways.", "at_100_C": {"r²SCAN+rVV10": -5.2, "HSE06+rVV10": -5.5, "rev-vdW-DF2": -5.5, "RPBE": -6.3, "spread_in_decades": 1.1}, "at_400_C": {"r²SCAN+rVV10": 2.9, "HSE06+rVV10": 2.7, "rev-vdW-DF2": 2.7, "RPBE": 2.3, "spread_in_decades": 0.6}}, "landing_from_above": {"height_A": 0.91, "nearest_neighbours_A": {"N": [2.09, 2.09, 2.09, 2.09]}, "guest_hirshfeld_moment_muB": 0.89, "guest_bader_charge_e": 1.86, "largest_move_of_a_sheet_atom_A": 0.33, "cell_moment_muB": {"r²SCAN+rVV10": 1.0, "HSE06+rVV10": 1.0, "rev-vdW-DF2": 1.0, "RPBE": 1.0}, "work_function_of_the_upper_face_eV": 3.73}, "top_of_the_path": {"height_A": -0.19, "nearest_neighbours_A": {"N": [2.0, 2.0, 2.1, 2.1], "C": [2.49, 2.49]}, "guest_hirshfeld_moment_muB": 0.84, "guest_bader_charge_e": 2.0, "largest_move_of_a_sheet_atom_A": 0.85, "cell_moment_muB": {"r²SCAN+rVV10": 1.0, "HSE06+rVV10": 1.0, "rev-vdW-DF2": 1.0, "RPBE": 1.0}, "about_the_moments": "On the finer k-mesh r²SCAN+rVV10 gives the cell 0.71 μB, so these moments, and the splitting of any levels, come partly from the coarser one.", "work_function_of_the_upper_face_eV": 3.85, "energy_of_bending_the_sheet_alone_eV": 1.46}, "path": {"about": "From above to below, in r²SCAN+rVV10, without the finer mesh. Energies count from the landing from above, and the images' include the smearing's entropy.", "steps": [{"minimum_eV": 0.0, "height_A": 0.91, "nearest_neighbours_A": {"N": [2.09, 2.09, 2.09, 2.09]}}, {"hop": "climbed", "top_eV": 1.37, "images_height_A": [0.91, 0.77, -0.19, -0.88, -0.91], "images_eV": [0.0, 0.13, 1.37, 0.07, 0.0], "images_cell_moment_muB": [1.0, 1.0, 1.0, 1.0, 1.0]}, {"minimum_eV": 0.0, "height_A": -0.91, "nearest_neighbours_A": {"N": [2.09, 2.09, 2.09, 2.09]}}], "crosses_this_far_from_the_axis_A": 0.1}, "structures": {"about": "Cartesian positions in Å, from r²SCAN+rVV10, of the guest and of 24 of the sheet's atoms about its way.", "cell": [[14.728, 0.0, 0.0], [-7.364, 12.755, 0.0], [0.0, 0.0, 14.0]], "empty": ["C -1.75 2.47 -0.07", "N -0.57 1.83 -0.15", "C -1.82 3.90 -0.04", "C 1.82 -3.90 0.04", "N 0.57 -1.83 0.15", "C 1.75 -2.47 0.06", "N 1.87 0.43 -0.15", "C 3.02 -0.27 -0.07", "C 0.58 2.49 -0.12", "C 1.87 1.75 -0.12", "C 0.62 3.91 -0.06", "C 2.99 -1.72 0.00", "C 4.29 0.38 -0.04", "C 3.08 2.50 -0.06", "C -4.29 -0.38 0.04", "C -4.30 -1.79 0.05", "C -3.08 -2.50 0.06", "C -3.02 0.27 0.06", "N -1.87 -0.43 0.15", "C -2.99 1.72 0.00", "C -0.62 -3.91 0.06", "C 0.60 -4.62 0.04", "C -1.87 -1.75 0.12", "C -0.58 -2.49 0.12"], "landing_from_above": ["Hf 0.00 0.00 1.01", "C -1.77 2.48 0.09", "N -0.55 1.84 0.18", "C -1.82 3.89 0.03", "C 1.82 -3.89 0.02", "N 0.55 -1.84 0.18", "C 1.77 -2.48 0.09", "N 1.87 0.44 0.18", "C 3.03 -0.30 0.09", "C 0.64 2.53 0.08", "C 1.87 1.82 0.08", "C 0.64 3.93 0.00", "C 3.00 -1.73 0.08", "C 4.28 0.37 0.02", "C 3.09 2.52 0.00", "C -4.28 -0.37 0.02", "C -4.31 -1.79 -0.01", "C -3.09 -2.52 0.00", "C -3.03 0.30 0.09", "N -1.87 -0.44 0.18", "C -3.00 1.73 0.08", "C -0.64 -3.93 0.00", "C 0.60 -4.63 0.00", "C -1.87 -1.82 0.07", "C -0.64 -2.53 0.07"], "top_of_the_path": ["Hf -0.07 -0.12 -0.37", "C -1.78 2.48 0.02", "N -0.56 1.86 0.12", "C -1.82 3.89 0.10", "C 1.85 -3.93 -0.19", "N 0.66 -1.96 -0.68", "C 1.83 -2.54 -0.33", "N 1.89 0.45 0.12", "C 3.04 -0.30 0.02", "C 0.64 2.54 0.23", "C 1.88 1.83 0.23", "C 0.64 3.94 0.25", "C 3.01 -1.74 -0.13", "C 4.28 0.37 0.10", "C 3.09 2.53 0.25", "C -4.33 -0.36 -0.19", "C -4.32 -1.79 -0.17", "C -3.09 -2.51 -0.23", "C -3.12 0.32 -0.34", "N -2.03 -0.41 -0.68", "C -3.02 1.74 -0.13", "C -0.63 -3.93 -0.23", "C 0.61 -4.63 -0.17", "C -1.90 -1.81 -0.50", "C -0.62 -2.55 -0.50"]}, "run_times": ["relaxation with r²SCAN+rVV10 in our DFT code (2 atoms): 4 s on 8 vCPUs (AMD EPYC).", "starting structures, relaxed by the learned potential PET-MAD-S 1.6 (70 atoms): 80 s on 4 vCPUs (AMD EPYC).", "r²SCAN+rVV10 relaxations in our DFT code, with searches for lower electronic states, 7 runs (70 to 71 atoms): 123 to 308 s each on 16 vCPUs (AMD EPYC).", "a search for resting places and paths, by the learned potential PET-MAD-S 1.6 (71 atoms): 176 s on 8 vCPUs (AMD EPYC).", "r²SCAN+rVV10 climbing elastic band in our DFT code, with a search for lower electronic states at its top (71 atoms): 710 s on 16 vCPUs (AMD EPYC).", "single points in our DFT code, with searches for lower electronic states, by r²SCAN+rVV10, rev-vdW-DF2, RPBE, 4 runs (1 to 71 atoms): 52 to 502 s each on 16 vCPUs (AMD EPYC).", "HSE06+rVV10 single point in our DFT code, started from r²SCAN+rVV10's, with searches for lower electronic states, 4 runs (1 to 71 atoms): 15 to 43 s each on one H200.", "single points in our DFT code, with searches for lower electronic states, by r²SCAN+rVV10 (70 atoms): 145 s on 16 vCPUs (AMD EPYC).", "r²SCAN+rVV10 relaxation of the solid metal in our DFT code (2 atoms): 15 s on 8 vCPUs (AMD EPYC)."]}